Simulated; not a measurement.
{"formula": "V12RhPt3", "space_group": "Pmmm", "property": "relaxed structure and formation energy", "method": {"name": "r²SCAN", "program": "dft", "known_error": "On magnetic metals in our tests, it missed measured formation enthalpies by 0.08 eV per atom and volumes by 2% on average. Its competing phases and elements may have used any of our builds. Put on one zero, their energies agreed within 0.13 meV per atom in nine of ten, but about one magnetic run in fifty ended in another state."}, "notes": ["A learned potential took the relaxation's first steps, and DFT finished it. No distortion of lower symmetry was looked for, except any that an order of spins or orbitals brings, so the crystal may be unstable against one.", "The values with spin–orbit coupling rest on a further run, with no atom moved and the spins started along c. All the others leave it out.", "The hull is built from a list of measured and predicted phases of these elements, in the same method. Most of those were relaxed by a learned potential and then loosely by DFT, which in a few left the potential's cell as it was.", "In our tests the cohesive energies of 22 transition metals missed by 0.4 eV per atom on average, and a compound carries its elements' errors in proportion.", "The states at the Fermi level are averaged over about 0.1 eV.", "A label such as V1 counts that element's sites, in the structure's order.", "The formation energy is relative to bcc V, fcc Rh and fcc Pt.", "Our list of phases has no other structure of this formula, so none was compared.", "r²SCAN can give a metal moments that are too large, or that the real one lacks, and can choose the wrong order."], "structure": {"cell": {"a": 4.78, "b": 4.779, "c": 9.561}, "sites": [["V", "2i", 0.2519, 0, 0], ["V", "2j", 0.2495, 0, 0.5], ["V", "2r", 0, 0.5, 0.1238], ["V", "2r", 0, 0.5, 0.3734], ["V", "4v", 0.5, 0.2526, 0.2482], ["Rh", "1f", 0.5, 0.5, 0], ["Pt", "1h", 0.5, 0.5, 0.5], ["Pt", "2q", 0, 0, 0.249]], "relaxed_in": "r²SCAN", "before_relaxation": {"source": "a guess, made by putting other elements into another crystal's structure, and relaxing or resizing it with learned potentials", "space_group": "Pmmm", "cell": {"a": 4.779, "b": 4.781, "c": 9.564}, "sites": [["V", "2i", 0.2509, 0, 0], ["V", "2j", 0.2506, 0, 0.5], ["V", "2r", 0, 0.5, 0.1246], ["V", "2r", 0, 0.5, 0.3752], ["V", "4v", 0.5, 0.2508, 0.2479], ["Rh", "1f", 0.5, 0.5, 0], ["Pt", "1h", 0.5, 0.5, 0.5], ["Pt", "2q", 0, 0, 0.2501]]}}, "values": {"formation_energy_eV_per_atom": -0.457, "energy_above_hull_meV_per_atom": 3, "cohesive_energy_eV_per_atom": 5.37, "band_gap_eV": 0.0, "states_at_fermi_level_per_eV_per_atom": 1.06, "unenhanced_sommerfeld_coefficient_mJ_per_K2_per_mol_of_atoms": 2.49, "density_g_per_cm3": 9.88, "volume_Å3_per_atom": 13.65, "magnetic_order": "antiferromagnetic", "kind_of_order_is_decided_in_this_method": true, "net_moment_μB_per_formula_unit": 0.0, "formation_energy_with_spin_orbit_eV_per_atom": -0.466, "band_gap_with_spin_orbit_eV": 0.0, "states_at_fermi_level_with_spin_orbit_per_eV_per_atom": 1.07, "dimensions_of_bonding": 3, "is_polar": false, "nearest_neighbours_Å": {"V–V": 2.36, "V–Rh": 2.65, "V–Pt": 2.67}, "neighbours": {"V1 and V3": "10 V (2 at 2.37 to 2.41 and 8 at 2.91 to 2.93 Å), 2 Rh at 2.67 Å and 2 Pt at 2.67 Å", "V2 and V4": "10 V (2 at 2.39 to 2.42 and 8 at 2.92 to 2.95 Å) and 4 Pt at 2.67 to 2.68 Å", "V5": "10 V (2 at 2.36 to 2.41 and 8 at 2.91 to 2.95 Å), 1 Rh at 2.65 Å and 3 Pt at 2.68 Å", "Rh": "12 V (4 at 2.65 and 8 at 2.67 Å) [icosahedron]", "Pt1 and Pt2": "12 V at 2.67 to 2.68 Å [icosahedron]"}, "lowest_mixture_of_other_formulas": [{"formula": "V3Pt", "space_group": "Pm-3n", "share_of_atoms": 0.75, "formation_energy_eV_per_atom": -0.492, "structure_is_from": "the Materials Project"}, {"formula": "V3Rh", "space_group": "Pm-3n", "share_of_atoms": 0.25, "formation_energy_eV_per_atom": -0.365, "structure_is_from": "the Materials Project"}], "energy_above_that_mixture_meV_per_atom": 3}, "notes_on_the_results": {"notes": ["The relaxed crystal is itself among the listed phases, one built by analogy with a form of V₁₂RhGa₃."]}, "run_times": {"relaxation_and_ground_state": ["The learned potential PET-OMat, first guess at the structure, which DFT may not use (16 atoms): 8 s on 4 vCPUs (AMD EPYC).", "r²SCAN single point, 4 runs (16 atoms): from 23 s (196 k-points, light settings) to 36 s (48 k-points, spin-polarised) on 4 vCPUs, summing to 1.8 min.", "r²SCAN single point, 14 runs: from 11 s to 53 s (both of those: 16 atoms, 196 k-points, spin-polarised, light settings) on 16 vCPUs (AMD EPYC), summing to 5.2 min.", "r²SCAN relaxation, 3 runs (16 atoms, 180 k-points): from 13 s (5 steps) to 84 s (spin-polarised, 5 steps) on 16 vCPUs, summing to 1.9 min.", "r²SCAN single point with band energies (16 atoms, 448 k-points, bands at 195 k-points, spin-polarised): 89 s on 16 vCPUs (AMD EPYC).", "r²SCAN single point with density of states (16 atoms, 108 k-points, 864-point k-mesh for the density of states, spin-polarised): 49 s on 16 vCPUs (AMD EPYC).", "r²SCAN+SOC single point with density of states (16 atoms, 108 k-points, 864-point k-mesh for the density of states): 2.9 min on 16 vCPUs (AMD EPYC).", "Together these used 3.4 vCPU-hours."]}}